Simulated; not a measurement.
{"formula": "Pd3Ag4", "space_group": "Immm", "property": "Bader charges", "method": {"name": "r²SCAN, with Bader's analysis of the density", "program": "our DFT code", "known_error": "In our tests on over 100 crystals, our DFT code's and VASP's mean charges of an element differed by 0.01 e in the median, and by about 0.3 e at most, in perchlorates, where our DFT code's match a calculation with all the electrons."}, "notes": ["A Bader charge is not an oxidation state: in a salt it's usually smaller, and in an alloy it also counts how the atoms share the space.", "Our own script averages the atoms' charges, and gives any maximum of the density on a bond between two like atoms of a non-metal or metalloid to those atoms.", "Electrons between the atoms, as in an electride, count as an atom's unless the density has a maximum there."], "values": {"mean_charges_e": {"Pd": -0.15, "Ag": 0.11}, "mean_basin_volumes_Å3": {"Pd": 16.6, "Ag": 15.8}}, "structure": {"cell": {"a": 2.85, "b": 3.981, "c": 19.929}, "sites": [["Pd", "2a", 0, 0, 0], ["Pd", "4i", 0, 0, 0.1424], ["Ag", "4i", 0, 0, 0.2868], ["Ag", "4i", 0, 0, 0.429]], "relaxed_in": "r²SCAN", "starting_structure": "a calculated one from the Alexandria database"}, "ground_state": {"method": "r²SCAN", "program": "our DFT code", "energy_above_hull_meV_per_atom": 6, "magnetic_order": "none"}, "run_times": {"this_property": ["Our DFT code, r²SCAN single point with Bader charges (7 atoms, 784 k-points): 26 s on 4 vCPUs (AMD EPYC)."]}}